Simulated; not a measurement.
{"formula": "VRhIrPt", "space_group": "Pmmm", "property": "magnetic ordering temperature, exchange couplings and magnons", "method": {"name": "r²SCAN linear response, with a classical Monte Carlo", "program": "The DFT code and UppASD 6.0.2"}, "notes": ["The spins are turned slightly, with all the electrons free to relax, and the energy is mapped on E = −Σ J e·e over pairs of unit vectors, so a positive J favours parallel spins.", "The Curie–Weiss temperature is much rougher than an ordering temperature, and can have the wrong sign where couplings compete.", "A coupling's neighbours are the number of such pairs that an atom of its first site has, on average.", "The values leave out spin–orbit coupling.", "The remaining notes are on the crystal's structure and ground state.", "r²SCAN can give a metal moments that are too large, or that the real one lacks, and can choose the wrong order."], "caution": "Some of these results are doubtful; see the notes after them.", "values": {"curie_temperature_K": 299, "mean_field_temperature_K": 359, "curie_weiss_temperature_K": 359, "model_keeps_the_order": true, "magnon_bandwidth_meV": 559, "spin_wave_stiffness_meV_Å2": 1530, "exchange_stiffness_pJ_per_m": 6.3, "mean_spins_with_what_they_induce_μB": {"V": 0.58}, "chief_couplings": [{"pair": "V–V", "distance_Å": 3.77, "neighbours": 2, "J_meV": 4.8}, {"pair": "V–V", "distance_Å": 3.82, "neighbours": 2, "J_meV": 3.3}, {"pair": "V–V", "distance_Å": 3.88, "neighbours": 2, "J_meV": 0.14}, {"pair": "V–V", "distance_Å": 5.37, "neighbours": 4, "J_meV": 12.1}, {"pair": "V–V", "distance_Å": 5.41, "neighbours": 4, "J_meV": 5.4}, {"pair": "V–V", "distance_Å": 5.45, "neighbours": 4, "J_meV": 1.5}, {"pair": "V–V", "distance_Å": 6.62, "neighbours": 8, "J_meV": -0.6}, {"pair": "V–V", "distance_Å": 10.73, "neighbours": 4, "J_meV": 1.1}]}, "structure": {"cell": {"a": 3.77, "b": 3.82, "c": 3.881}, "sites": [["V", "1a", 0, 0, 0], ["Rh", "1d", 0.5, 0, 0.5], ["Ir", "1f", 0.5, 0.5, 0], ["Pt", "1g", 0, 0.5, 0.5]], "relaxed_in": "r²SCAN", "starting_structure": "a calculated one from the Alexandria database"}, "ground_state": {"method": "r²SCAN", "program": "dft", "energy_above_hull_meV_per_atom": 24, "magnetic_order": "ferromagnetic", "kind_of_order_is_decided_in_this_method": false}, "notes_on_the_results": {"notes": ["In this calculation it is a metal. The moments on Rh (0.14 μB) and Ir (0.18 μB) count as induced, and not as spins. Induced moments are by Hirshfeld's partitioning.", "All of one atom's couplings add up to: V +92.7 meV. The model fades them out between 12 and 24 Å, and each sum is of the faded ones, though the chief couplings are given whole.", "In the model this order is stable against every small turn, so no spiral, canting or other order lies lower.", "Moments this small change their size as they turn, which the model leaves out, so the temperatures may be wrong by a factor of two or more.", "The magnons are from linear spin-wave theory without anisotropy. Their stiffness is the geometric mean of three principal values that run from 870 to 2300 meV Å². The higher magnons would be broadened by the electrons' spin flips. The model holds these small moments at a fixed size, so its magnons may be far off.", "The response is on a k-mesh of 1,458 points, with a smearing of 0.1 eV.", "A metal's distant couplings converge slowly. In our test on 142 metals of up to 16 atoms, by the force theorem, a k-mesh 1.5 times as fine, with the couplings faded out by 36 Å, changed the mean-field temperature by a median 1%. It changed those stiffnesses and magnon speeds that we would give as values by a median 3%, and one in ten by over 14%, and it reversed the order's stability against small turns in 9 of the metals.", "The remaining notes are on the crystal's structure and ground state.", "The magnetic order is undecided, since the lowest states are too close to rank with confidence."]}, "run_times": {"this_property": ["r²SCAN single point (4 atoms, 250 k-points, spin-polarised, light settings): 7 s on 4 vCPUs (AMD EPYC).", "r²SCAN single point with exchange couplings (4 atoms, 1,458 k-points, spin-polarised): 5.0 min on 4 vCPUs (Intel Xeon).", "UppASD, classical Heisenberg Monte Carlo temperature scan with the model's ground state and spin waves (1 spin and 514 couplings per cell, supercells of some thousands of spins): 6.9 min on 2 vCPUs (Intel Xeon).", "Together these used 34 vCPU-minutes."]}}